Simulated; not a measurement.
{"series": "dissociative adsorption, as the strain changes (reaction: Ga(CH₃)₃(g) → Ga(CH₃)₂* + CH₃*; crystal: GaAs; face: (110); cover of the other sites: none; at two bonded surface atoms (bare Ga and bare As))", "what_changes": "the strain", "about": "These values are gathered from the members' own records, and the series may have further members that aren't given here. A pair of members is compared in the methods that have both. The methods disagree on it if two put it in opposite orders, each by more than any stated margin, and it's otherwise too close to tell if one is within that margin. Signs are counted likewise. A percentage is null where the mean size is within the margin. Agreement between methods doesn't show that they're right.", "quantities": [{"quantity": "the adsorption energy, in eV", "methods_and_checks": ["Plane-wave PAW DFT on slabs in the DFT code, with no zero-point terms. A learned potential proposed the structures, r²SCAN+rVV10 converged them, and any other method is a single point on those. This sort of step missed our check against measurements. Against 3 measured activation energies of hydrides' and HCl's sticking on Si(001) and Ge(001), with zero-point terms added and the lowest of our mechanisms for each, r²SCAN+rVV10 was off by 0.33 eV on average (98% of their mean size), and too low in each. On the same structures the error was 0.26 eV (77%) in HSE06-D3(BJ), 0.21 eV (62%) in rev-vdW-DF2, 0.19 eV (57%) in RPBE. An apparent activation energy of sticking is only a rough measure of the saddle's energy from the gas. RPBE has no dispersion term, so can put a state that dispersion binds, as it does a large adsorbed molecule, far too high. The methods' agreement is therefore also counted without it."], "members": [{"member": "strained by −3.0% in its plane", "r²SCAN+rVV10": -0.95, "HSE06-D3(BJ)": -1.11, "rev-vdW-DF2": -0.7, "RPBE": 0.32, "ωB97M-V": -0.94}, {"member": "strained by −1.5% in its plane", "r²SCAN+rVV10": -0.97, "HSE06-D3(BJ)": -1.14, "rev-vdW-DF2": -0.74, "RPBE": 0.25, "ωB97M-V": -0.96}, {"member": "none", "note": "Its own record lists a doubt. A deeper minimum, in which a bond had already parted, isn't counted.", "r²SCAN+rVV10": -0.98, "HSE06-D3(BJ)": -1.14, "rev-vdW-DF2": -0.76, "RPBE": 0.22, "ωB97M-V": -0.97}, {"member": "strained by +1.5% in its plane", "note": "Its own record lists a doubt. A deeper minimum, in which a bond had already parted, isn't counted.", "r²SCAN+rVV10": -0.98, "HSE06-D3(BJ)": -1.14, "rev-vdW-DF2": -0.78, "RPBE": 0.18, "ωB97M-V": -0.96}, {"member": "strained by +3.0% in its plane", "r²SCAN+rVV10": -0.96, "HSE06-D3(BJ)": -1.11, "rev-vdW-DF2": -0.77, "RPBE": 0.16, "ωB97M-V": -0.95}], "agreement": {"margin": 0.03, "all methods but RPBE": {"on_each_member's_sign": {"agree": 5, "disagree": 0}, "on_each_pair's_order": {"agree": 0, "disagree": 0, "too_close_to_tell": 10}}, "all methods": {"on_each_member's_sign": {"agree": 0, "disagree": 5}, "on_each_pair's_order": {"agree": 0, "disagree": 0, "too_close_to_tell": 10}}, "HSE06-D3(BJ) against r²SCAN+rVV10": {"on_each_member's_sign": {"agree": 5, "disagree": 0}, "on_each_pair's_order": {"agree": 0, "disagree": 0, "too_close_to_tell": 10}, "mean_difference": -0.16, "mean_absolute_difference_as_percent_of_the_mean_size": 16.5, "mean_absolute_difference_in_changes_between_members_as_percent_of_their_mean_size": null}, "rev-vdW-DF2 against r²SCAN+rVV10": {"on_each_member's_sign": {"agree": 5, "disagree": 0}, "on_each_pair's_order": {"agree": 0, "disagree": 0, "too_close_to_tell": 10}, "mean_difference": 0.218, "mean_absolute_difference_as_percent_of_the_mean_size": 22.5, "mean_absolute_difference_in_changes_between_members_as_percent_of_their_mean_size": null}, "ωB97M-V against r²SCAN+rVV10": {"on_each_member's_sign": {"agree": 5, "disagree": 0}, "on_each_pair's_order": {"agree": 0, "disagree": 0, "too_close_to_tell": 10}, "mean_difference": 0.012, "mean_absolute_difference_as_percent_of_the_mean_size": 1.2, "mean_absolute_difference_in_changes_between_members_as_percent_of_their_mean_size": null}, "RPBE against r²SCAN+rVV10": {"on_each_member's_sign": {"agree": 0, "disagree": 5}, "on_each_pair's_order": {"agree": 0, "disagree": 0, "too_close_to_tell": 10}, "mean_difference": 1.19, "mean_absolute_difference_as_percent_of_the_mean_size": 123.3, "mean_absolute_difference_in_changes_between_members_as_percent_of_their_mean_size": null}}}, {"quantity": "the reaction energy, in eV", "methods_and_checks": ["Plane-wave PAW DFT on slabs in the DFT code, with no zero-point terms. A learned potential proposed the structures, r²SCAN+rVV10 converged them, and any other method is a single point on those. This sort of step missed our check against measurements. Against 3 measured activation energies of hydrides' and HCl's sticking on Si(001) and Ge(001), with zero-point terms added and the lowest of our mechanisms for each, r²SCAN+rVV10 was off by 0.33 eV on average (98% of their mean size), and too low in each. On the same structures the error was 0.26 eV (77%) in HSE06-D3(BJ), 0.21 eV (62%) in rev-vdW-DF2, 0.19 eV (57%) in RPBE. An apparent activation energy of sticking is only a rough measure of the saddle's energy from the gas. RPBE has no dispersion term, so can put a state that dispersion binds, as it does a large adsorbed molecule, far too high. The methods' agreement is therefore also counted without it."], "members": [{"member": "strained by −3.0% in its plane", "r²SCAN+rVV10": -1.33, "HSE06-D3(BJ)": -1.56, "rev-vdW-DF2": -1.06, "RPBE": 0.03, "ωB97M-V": -1.39}, {"member": "strained by −1.5% in its plane", "r²SCAN+rVV10": -1.37, "HSE06-D3(BJ)": -1.6, "rev-vdW-DF2": -1.11, "RPBE": -0.04, "ωB97M-V": -1.44}, {"member": "none", "note": "Its own record lists a doubt. A deeper minimum, in which a bond had already parted, isn't counted.", "r²SCAN+rVV10": -1.41, "HSE06-D3(BJ)": -1.64, "rev-vdW-DF2": -1.14, "RPBE": -0.08, "ωB97M-V": -1.48}, {"member": "strained by +1.5% in its plane", "note": "Its own record lists a doubt. A deeper minimum, in which a bond had already parted, isn't counted.", "r²SCAN+rVV10": -1.44, "HSE06-D3(BJ)": -1.66, "rev-vdW-DF2": -1.18, "RPBE": -0.14, "ωB97M-V": -1.51}, {"member": "strained by +3.0% in its plane", "r²SCAN+rVV10": -1.46, "HSE06-D3(BJ)": -1.67, "rev-vdW-DF2": -1.21, "RPBE": -0.21, "ωB97M-V": -1.53}], "agreement": {"margin": 0.03, "all methods but RPBE": {"on_each_member's_sign": {"agree": 5, "disagree": 0}, "on_each_pair's_order": {"agree": 6, "disagree": 0, "too_close_to_tell": 4}}, "all methods": {"on_each_member's_sign": {"agree": 4, "disagree": 0, "too_close_to_tell": 1}, "on_each_pair's_order": {"agree": 6, "disagree": 0, "too_close_to_tell": 4}}, "HSE06-D3(BJ) against r²SCAN+rVV10": {"on_each_member's_sign": {"agree": 5, "disagree": 0}, "on_each_pair's_order": {"agree": 7, "disagree": 0, "too_close_to_tell": 3}, "mean_difference": -0.224, "mean_absolute_difference_as_percent_of_the_mean_size": 16.0, "mean_absolute_difference_in_changes_between_members_as_percent_of_their_mean_size": 15.2}, "rev-vdW-DF2 against r²SCAN+rVV10": {"on_each_member's_sign": {"agree": 5, "disagree": 0}, "on_each_pair's_order": {"agree": 7, "disagree": 0, "too_close_to_tell": 3}, "mean_difference": 0.262, "mean_absolute_difference_as_percent_of_the_mean_size": 18.7, "mean_absolute_difference_in_changes_between_members_as_percent_of_their_mean_size": 15.2}, "ωB97M-V against r²SCAN+rVV10": {"on_each_member's_sign": {"agree": 5, "disagree": 0}, "on_each_pair's_order": {"agree": 8, "disagree": 0, "too_close_to_tell": 2}, "mean_difference": -0.068, "mean_absolute_difference_as_percent_of_the_mean_size": 4.9, "mean_absolute_difference_in_changes_between_members_as_percent_of_their_mean_size": 6.1}, "RPBE against r²SCAN+rVV10": {"on_each_member's_sign": {"agree": 4, "disagree": 0, "too_close_to_tell": 1}, "on_each_pair's_order": {"agree": 8, "disagree": 0, "too_close_to_tell": 2}, "mean_difference": 1.31, "mean_absolute_difference_as_percent_of_the_mean_size": 93.7, "mean_absolute_difference_in_changes_between_members_as_percent_of_their_mean_size": 75.8}}}]}